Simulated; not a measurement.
{"formula": "Y2ZnSe4", "space_group": "Fd-3m", "property": "point defect", "of": {"defect": "Y on Zn's site"}, "method": {"name": "HSE06 supercell at one k-point, with the atoms held where r²SCAN+rVV10 left them after a search in PBEsol, and corrected for its size", "program": "VASP 6.6.1, with our DFT code for the band gap and the permittivities, and pydefect 0.10.1 for the correction"}, "notes": ["Charges from +1 to −1 were calculated, in a supercell of 56 atoms whose images lie 11.4 Å apart. There, at one mean-value k-point, away from Γ, VASP relaxed ten defect structures with PBEsol, and then, with r²SCAN+rVV10, the best at each charge that the defect held. A relaxation stops, often at its first step in the second functional, once it is predicted to gain under 4 meV more in the first or 8 meV in the second, and that gain is counted. One that runs out of steps may have up to 50 meV left. The size correction (after Kumagai and Oba) uses a static permittivity of 14.6.", "Only the nearest neighbours are listed, so longer bonds may be left out.", "A shallow level's depth isn't the hybrid's own, since the model takes its mass and permittivity from the study in r²SCAN.", "The remaining notes are on the crystal's structure and ground state.", "A real form can lie above another if it is made at high pressure or temperature. DFT can also misrank two forms, as r²SCAN puts rutile above anatase, and hcp Co above bcc."], "caution": "Some of these results are doubtful; see the notes after them.", "values": {"host_band_gap_eV": 1.06, "stable_charges": [1, 0], "transition_levels": [{"charges": "+1/0", "above_valence_band_eV": 1.04, "below_conduction_band_eV": 0.01, "kind": "shallow donor"}]}, "structure": {"origin_choice": 2, "cell": {"a": 11.412}, "sites": [["Y", "16c", 0, 0, 0], ["Zn", "8b", 0.375, 0.375, 0.375], ["Se", "32e", 0.2492, 0.2492, 0.2492]], "relaxed_in": "r²SCAN+rVV10", "starting_structure": "a calculated one from the Materials Project"}, "ground_state": {"method": "r²SCAN+rVV10", "program": "our DFT code", "energy_above_hull_meV_per_atom": 47, "magnetic_order": "none"}, "notes_on_the_results": {"notes": ["VASP then ran HSE06 on two of the defect's structures and on the perfect cell, with the atoms held. Those are the states that were stable in r²SCAN or might become so, and the hybrid hasn't tested any other charge. The valence-band top is the perfect cell's highest level, moved by r²SCAN's step from its k-point to the true top, and the gap of 1.1 eV is HSE06's by our DFT code.", "As the Fermi level rises through the gap, the defect's charge goes from +1 to 0. (+1/0) is shallow: no deeper state of its electron was found, and a hydrogen-like model with a calculated band mass of 0.22 free-electron masses binds it by roughly 0.014 eV. No negative state was found to be stable in the gap.", "Counting from the valence-band top, the study from r²SCAN+rVV10's energies, in the same gap, has (+1/0) shallow, about 0.014 eV from the conduction-band bottom by a hydrogen-like model.", "At a charge of +1, it has 4 Se at 2.67 Å, where Zn had 4 Se at 2.49 Å.", "In HSE06 some of the charge is in a band at a charge of 0, so that state is left out.", "At a charge of −1 the extra electrons spread widely from each of the search's usual starting structures that settled in PBEsol, whose conduction band lies too low. So four distorted starting structures were relaxed again at a k-point where that band lies 0.90 eV higher. None gave a settled structure with those electrons localised in the gap. A DX centre isn't ruled out.", "These further numbers aren't settled. A state at a charge of 0 isn't counted, since some of the charge is in a band. If it is counted, then by HSE06's own states, at +1 and 0, (+1/0) lies 0.56 eV inside the conduction band. The energy of so spread an electron depends on the cell. At its one k-point, the perfect crystal's lowest empty level lies 0.68 eV above the conduction-band bottom, and the electron gains up to 0.09 eV by exchange with itself.", "The remaining notes are on the crystal's structure and ground state.", "Another structure of this formula, one built by analogy with a form of Y₂ZnS₄, in space group Pnma, lies 24 meV per atom below the crystal.", "At its size, the gap in r²SCAN+rVV10 is typically 20 to 40% too narrow, by our tests, and can be under half the real one."], "on_the_method": {"known_error": "This sort of defect wasn't checked systematically, but donors' levels deeper than 0.1 eV were 0.3 eV from measured ones on average, and anion vacancies' 0.5 eV."}}, "run_times": {"this_property": ["Our DFT code, r²SCAN single point, 2 runs (14 atoms): 7 s (3×3×3 k-mesh) and 12 s (5×5×5 k-mesh) on 4 vCPUs (AMD EPYC).", "Our DFT code, r²SCAN single point with band energies, 2 runs (14 atoms, 4×4×4 k-mesh): 11 s (bands at 2 k-points) and 21 s (bands at 32 k-points) on 4 vCPUs (AMD EPYC).", "Our DFT code, HSE06 single point (14 atoms, 4×4×4 k-mesh): 40 s on 16 vCPUs (Intel Xeon).", "Our DFT code, r²SCAN single point with band energies (14 atoms, 4×4×4 k-mesh, bands at 4 k-points): 13 s on 4 vCPUs (Intel Xeon).", "Our DFT code, r²SCAN DFPT Γ-point phonons, permittivity and Born charges with their ground state (14 atoms, 5×5×5 k-mesh, 7×7×7 k-mesh for the density and further k-points of its own for the field's response): 74 s on 16 vCPUs (AMD EPYC).", "pydefect, finite-size charge corrections, 10 runs: 2 to 3 s each on 4 vCPUs (Intel Xeon), summing to 23 s.", "Its runs, timed or not, include those on the perfect crystal, and the semilocal search for the defect's structures."]}}